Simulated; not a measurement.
{"formula": "KSbBr6", "space_group": "P4_2/m", "property": "Bader charges", "method": {"name": "r²SCAN+rVV10, with Bader's analysis of the density", "program": "our DFT code", "known_error": "In our tests on over 100 crystals, our DFT code's and VASP's mean charges of an element differed by 0.01 e in the median, and by about 0.3 e at most, in perchlorates, where our DFT code's match a calculation with all the electrons."}, "notes": ["A Bader charge is not an oxidation state: in a salt it's usually smaller, and in an alloy it also counts how the atoms share the space.", "Our own script averages the atoms' charges, and gives any maximum of the density on a bond between two like atoms of a non-metal or metalloid to those atoms.", "The values leave out spin–orbit coupling.", "The remaining notes are on the crystal's structure and ground state.", "The gap of a halide in r²SCAN+rVV10 is typically 25 to 35% too narrow, by our tests."], "values": {"mean_charges_e": {"K": 0.85, "Sb": 1.83, "Br": -0.45}, "mean_basin_volumes_Å3": {"K": 20.8, "Sb": 15.2, "Br": 38.5}}, "structure": {"cell": {"a": 6.947, "c": 11.487}, "sites": [["K", "2e", 0, 0, 0.25], ["Sb", "2c", 0, 0.5, 0], ["Br", "4j", 0.1992, 0.1835, 0], ["Br", "8k", 0.2321, 0.6283, 0.157]], "relaxed_in": "r²SCAN+rVV10", "starting_structure": "a calculated one, made by putting other elements into a structure from the Materials Project or the Crystallography Open Database and relaxing it with the learned potential PET-OMat"}, "ground_state": {"method": "r²SCAN+rVV10", "program": "our DFT code", "energy_above_hull_meV_per_atom": 10, "magnetic_order": "none"}, "notes_on_the_results": {"notes": ["The basins leave out 4% of the cell, where the density is under 0.001 electrons per bohr³.", "The remaining notes are on the crystal's structure and ground state.", "The crystal lies 10 meV per atom above another structure of this formula, one from Alexandria in space group C2/c."]}, "run_times": {"this_property": ["Our DFT code, r²SCAN+rVV10 single point with Bader charges (16 atoms, 64 k-points): 47 s on 4 vCPUs (Intel Xeon)."]}}